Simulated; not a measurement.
{"formula": "Cs3RbOs2O8", "space_group": "P-3m1", "property": "electric field gradients and quadrupole couplings", "method": {"name": "r²SCAN", "program": "dft", "known_error": "These runs use the DFT code's usual PAW data, as the ground state did."}, "notes": ["The gradients are for atoms at rest. Vzz is the tensor's principal value of largest size. A coupling is the size of eQVzz/h, for the isotope's tabulated quadrupole moment Q (Stone, IAEA, INDC(NDS)-0833, 2021). A site's number counts its element's sites in the structure's order.", "Spin–orbit coupling is left out, which can move the gradients at and beside Os. In our tests it moved some heavy elements' by next to nothing, and Bi's in Bi₂Se₃ by over half.", "We haven't compared a gradient at Os with measurement, so the known error doesn't cover it.", "The gradients are those of the magnetic state, whose order, uneven filling of the orbitals or slight distortion can give a site a gradient or an asymmetry that the structure's symmetry forbids. Where it makes a site's atoms differ, the largest is given. An NQR line leaves out the hyperfine field of that order, which would split it.", "The gradient at Os depends on how its open d shell is filled, which spin–orbit coupling, left out here, can change. In our tests on four salts of Fe with nearly degenerate d orbitals, the splittings were mostly 1.6 to 3 times too large.", "The remaining notes are on the crystal's structure and ground state.", "With spin–orbit coupling a gap in r²SCAN is usually too narrow, so it needn't be nearer the real one than the gap without.", "The magnetic orders were compared without spin–orbit coupling, which is strong on Os, and can change which is lowest.", "r²SCAN can choose the wrong magnetic order, or give one to a crystal that really has none."], "caution": "The crystal's structure or ground state is in some doubt; see the notes after the results.", "structure": {"cell": {"a": 6.521, "c": 8.503}, "sites": [["Cs", "1a", 0, 0, 0], ["Cs", "2d", "1/3", "2/3", 0.3429], ["Rb", "1b", 0, 0, 0.5], ["Os", "2d", "1/3", "2/3", 0.7967], ["O", "2d", "1/3", "2/3", 1.0046], ["O", "6i", 0.187, 0.813, 0.7123]], "relaxed_in": "r²SCAN", "starting_structure": "a calculated one from the Alexandria database"}, "values": {"sites": {"Cs1": {"Vzz_1e21_V_per_m2": -7.22, "asymmetry": 0.0, "isotope": "133Cs", "quadrupole_coupling_size_MHz": 0.599, "highest_NQR_line_MHz": 0.128}, "Cs2": {"Vzz_1e21_V_per_m2": -1.93, "asymmetry": 0.0, "isotope": "133Cs", "quadrupole_coupling_size_MHz": 0.16, "highest_NQR_line_MHz": 0.034}, "Rb": {"Vzz_1e21_V_per_m2": -4.26, "asymmetry": 0.01, "isotope": "87Rb", "quadrupole_coupling_size_MHz": 13.7, "highest_NQR_line_MHz": 6.87}, "Os": {"Vzz_1e21_V_per_m2": -2.08, "asymmetry": 0.01, "Vzz_axis": "along c (towards a neighbouring O)", "isotope": "189Os", "quadrupole_coupling_size_MHz": 43.3, "highest_NQR_line_MHz": 21.7}, "O1": {"Vzz_1e21_V_per_m2": 6.24, "asymmetry": 0.0, "isotope": "17O", "quadrupole_coupling_size_MHz": 3.86, "highest_NQR_line_MHz": 1.16}, "O2": {"Vzz_1e21_V_per_m2": 8.61, "asymmetry": 0.14, "isotope": "17O", "quadrupole_coupling_size_MHz": 5.33, "highest_NQR_line_MHz": 1.59}}}, "ground_state": {"method": "r²SCAN", "program": "dft", "energy_above_hull_meV_per_atom": 27, "magnetic_order": "antiferromagnetic"}, "notes_on_the_results": {"notes": ["By Löwdin's projections in the DFT code, Os's d orbitals hold 5.71 electrons, and dxy + dx²−y² − (dxz + dyz)/2 − dz² is +0.19, with z along the axis of Vzz. These counts move charge from anions to cations, so they compare only between sites with like neighbours, and to about 0.03 electron. A positive imbalance makes Vzz more positive, but uneven p orbitals, which aren't counted, often outweigh it.", "The remaining notes are on the crystal's structure and ground state.", "Without a U, the gap in r²SCAN of a compound with moments on an open d shell can be several times too narrow."]}, "run_times": {"this_property": ["r²SCAN single point with electric field gradients (28 atoms, 72 k-points, spin-polarised): 32 s on 16 vCPUs (Intel Xeon).", "r²SCAN single point (28 atoms, 72 k-points, spin-polarised): 59 s on 16 vCPUs (Intel Xeon).", "Together these used 24 vCPU-minutes."]}}